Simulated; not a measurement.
{"formula": "LiNbO3", "space_group": "R3c", "property": "point defect", "of": {"defect": "La on Li's site"}, "method": {"name": "r²SCAN supercell at one k-point, searched from several starting structures in PBEsol, relaxed in VASP, given its energies by single points in our DFT code, corrected for its size, and set against HSE06's band edges, with VASP's changes of energy in a larger supercell of 190 atoms", "program": "VASP 6.6.1 for the supercells' structures, with our DFT code for their energies, our DFT code for the band edges and the permittivity, and pydefect 0.10.1 for the correction", "known_error": "This sort of defect wasn't checked systematically, but donors' levels deeper than 0.1 eV were 0.4 eV from measured ones on average, and anion vacancies' 0.6 eV; formation energies were 0.5 eV off for Schottky and Frenkel pairs, nearly all in halides, and a like calculation of neutral oxygen vacancies was 0.8 eV off; those tests had no larger supercell. All those tests but the oxygen vacancies' had VASP's energies for the supercells, and not our DFT code's. The cells weren't relaxed again in our DFT code, which would usually change the energies only slightly. A capture's relaxation and emission peak are more sensitive to that."}, "notes": ["Charges from +3 to 0 were calculated, in a supercell of 80 atoms whose images lie 10.3 Å apart. There, at one mean-value k-point, away from Γ, VASP relaxed 14 defect structures with PBEsol, and then, with r²SCAN, the best at each charge that the defect held. A relaxation stops, often at its first step in the second functional, once it is predicted to gain under 4 meV more in the first or 8 meV in the second, and that gain is counted. One that runs out of steps may have up to 50 meV left. The size correction (after Kumagai and Oba) uses a static permittivity of 24 to 39 by axis.", "Where La has a partly filled d or f shell, its levels are less sure, since r²SCAN misplaces such a shell.", "The remaining notes are on the crystal's structure and ground state.", "In a wide-gap oxide of Ti, V, Nb, Ta, Mo or W, the gap in r²SCAN is typically 0 to 15% below the measured edge of absorption, by our tests."], "caution": "Some of these results are doubtful; see the notes after them.", "structure": {"cell": {"a": 5.137, "c": 13.885}, "sites": [["Li", "6a", 0, 0, 0], ["Nb", "6a", 0, 0, 0.2178], ["O", "18b", 0.0448, 0.3436, 0.2808]], "relaxed_in": "r²SCAN", "starting_structure": "a measured one from the Crystallography Open Database"}, "values": {"host_band_gap_eV": 5.03, "stable_charges": [3, 2, 1], "further_charges_may_be_stable": true, "transition_levels": [{"charges": "+3/+2", "above_valence_band_eV": 0.75, "below_conduction_band_eV": 4.28}, {"charges": "+2/+1", "above_valence_band_eV": null, "below_conduction_band_eV": null}], "formation_energy_with_fermi_level_at_valence_band_top_eV": {"+3": -6.83, "+2": -6.08, "+1": null}, "formation_energy_with_fermi_level_in_mid_gap_eV": -1.05, "growth_for_these_energies": {"favours_the_defect": "most", "chemical_potentials_from_elements_at_0_K_eV": {"La": -4.75, "Li": -1.74}, "in_equilibrium_with": ["solid LaNbO₄ from the Materials Project", "solid LiNbO₂ from the Materials Project"]}, "unpaired_electrons": {"+3": 1, "+2": 0, "+1": 1}, "capture_of_a_carrier": {"charge_before": 3, "captures": "electron", "zero_phonon_line_eV": 4.28, "relaxation_energy_eV": 1.04, "mean_phonon_energy_meV": 63, "huang_rhys_factor": 16.6, "classical_barrier_to_nonradiative_capture_eV": 2.51, "emission_peak_if_radiative_eV": 3.24, "emission_width_at_300_K_eV": 0.66}}, "ground_state": {"method": "r²SCAN", "program": "our DFT code", "energy_above_hull_meV_per_atom": 0, "magnetic_order": "none"}, "notes_on_the_results": {"notes": ["Aligned by the mean electrostatic potential, HSE06's valence-band top lies 0.72 eV below r²SCAN's, and its conduction-band bottom 0.37 eV above r²SCAN's, whose gap is 3.94 eV with the supercell's settings. Unless it is said below, a deep level stays put while those edges move, so its depth changes by that edge's shift.", "The formation energies and levels are from single points in our DFT code with r²SCAN, at the same k-point, on the structures that VASP relaxed: the perfect cell's and the defect's at charges of +3 and +2, and also as the trapped electron distorts it. The elements' energies are our DFT code's too, as the chemical potentials are. The structures, the spins, the orbitals that decide which states count, the band masses, the changes in the larger supercell and the relaxation that follows a capture are VASP's. So are r²SCAN's own gap and band edges above, and the energy by which the perfect crystal traps a carrier, which therefore compares only roughly with the energies here.", "With r²SCAN, VASP also relaxed the states that are stable or nearly so in a larger supercell, of 190 atoms whose images lie 13.7 Å apart, and corrected them likewise. That changed their energies by +0.21 eV at +3, +0.10 eV at +2 and 0.00 eV at +1 with the electron trapped. The results include those changes, while the structures, the relaxation that follows a capture and any other state's energy are the first cell's. Counting from the valence-band top, the first cell alone gave (+3/+2) at 0.86 eV; (+2/+1) at 4.55 eV; (+1/0) not settled. Not all of that is settled. A still larger cell might move (+3/+2) and (+2/+1) by up to as much again, either way.", "It isn't known whether the defect can turn negative.", "At a charge of +2, it has 6 O at 2.26 to 2.58 Å, where Li had 6 O at 2.05 to 2.24 Å, and lies 0.6 Å off the site. At a charge of +3, with one unpaired electron and 71% of the atoms' spin on two O, it has 6 O at 2.26 to 2.60 Å, where Li had 6 O at 2.05 to 2.24 Å, and lies 0.6 Å off the site. At a charge of +1 the defect has the localised electron. 32% of its orbital is on one Nb, with 33% in all on three more Nb, up to 5.4 Å away. The first Nb's 6 bonds to O, of 1.88 to 2.17 Å, change by between −0.08 and +0.09 Å.", "At a charge of +3 the defect can capture an electron from the conduction-band bottom, which frees 4.28 eV. The atoms then move, by 2.3 amu^½ Å in mass-weighted distance, and give 1.04 eV to phonons, so the emission peaks at 3.24 eV. Of that relaxation, 0.27 eV is the correction for the cell's size, mostly for the ions' polarisation beyond it. The motion and its forces are only those within the cell. By the forces that set off that motion, the phonons' mean energy is 63 meV, and so the Huang–Rhys factor is 17. That makes the band 0.60 eV wide at half its height in the cold, and 0.66 eV at 300 K. The two states' parabolas cross 2.5 eV up, which is the classical barrier to capture without light. Any error in HSE06's gap passes into these energies. Stiff modes rule the phonons' mean energy, so the Huang–Rhys factor is a lower bound. The electron is taken from its band's edge, though by this method it first traps itself in this crystal, by 0.37 eV, which would lower the zero-phonon line by as much. In our tests in GaN, this method's emission peaks were 0.15 to 0.9 eV too low.", "At a charge of +1 the electron is loosely trapped. In our tests such ones came out up to 1.1 eV deeper than in HSE06, so that charge's energy and levels aren't settled. Whether a charge more negative than +1 is stable isn't known, since that turns on an energy that this method can't give.", "These numbers aren't settled, and are only for information. With the Fermi level at the valence-band top, the formation energy came out at −1.63 eV at a charge of +1 and 3.39 eV or less at 0. A bound isn't a run's energy, but that of the next charge with a weakly bound carrier added. A localised carrier's energy is from an orbital of the distorted cell without it, and moves with its band edge from r²SCAN to HSE06. Counted from the valence-band top, the runs put the level (+2/+1) at 4.46 eV.", "O₂ is taken as no richer than at 1000 K and 1 bar, and all else is at 0 K. With the Fermi level less than 3.04 eV above the valence-band top its energy is below zero, so it would form until it had pushed the Fermi level back.", "By this method, the last hole at a charge of +3 is bound hardly more deeply, if at all, than one that traps itself in the perfect crystal, which gains 0.73 eV with its self-interaction avoided. So it may belong or pass to the host, and that charge may not be stable. Only the nearest neighbours are listed, so longer bonds may be left out. In such a compound of Nb, HSE06's gap may be too wide as well as too narrow, and the levels' depths err with it. The edges' error also passes into the formation energies of charged states, and of those with a shallow or localised carrier.", "The functionals r²SCAN, HSE06 and DD-RSH-CAM agree that this defect can turn positive (a donor level), but not on its charges: in r²SCAN it is stable at a charge of +3, +2 and +1; in HSE06 and DD-RSH-CAM at +3, +2, +1 and 0. A level counts here however deep it is, and needn't dope the crystal. In r²SCAN a state at a disputed charge isn't counted, so that difference may not be real. Further charges may be stable in each. Of the levels that can be compared, (+3/+2) differs most: r²SCAN, HSE06 and DD-RSH-CAM put it 15%, 14% and 27% of the way up their gaps, and differ by 13% of the gap. Levels that aren't settled in r²SCAN, HSE06 or DD-RSH-CAM are left out of this comparison, and the functionals may differ more on those. These results aren't independent: each hybrid starts from r²SCAN's structures and spins and tries no other charge, and r²SCAN takes HSE06's band edges. The programs differ too, since r²SCAN's energies are our DFT code's and a hybrid's are VASP's, which can account for part of any disagreement. In r²SCAN, the two programs put this defect's levels up to 0.10 eV apart, or 2.0% of the gap."]}, "run_times": {"this_property": ["Our DFT code, r²SCAN single point, 5 runs: from 6 s (10 atoms, 108 k-points) to 69 s (80 atoms, 1 k-point, spin-polarised, charged cell) on 4 vCPUs, summing to 2.5 min.", "Our DFT code, HSE06 single point with band energies (10 atoms, 4×4×4 k-mesh, bands at 5 k-points): 23 s on 16 vCPUs (AMD EPYC).", "Our DFT code, r²SCAN single point with band energies, 2 runs (10 atoms, 6×6×6 k-mesh): 8 s (bands at 4 k-points) and 19 s (bands at 18 k-points) on 4 vCPUs.", "Our DFT code, r²SCAN DFPT Γ-point phonons, permittivity and Born charges with their ground state (10 atoms, 108 k-points, further k-points of its own for the field's response): 26 s on 4 vCPUs (AMD EPYC 9R45).", "pydefect, finite-size charge corrections, 23 runs: 2 to 5 s each on 4 vCPUs, summing to 57 s.", "Its runs, timed or not, include those on the perfect crystal, and any on an element, but not those behind its hull of competing phases."]}}